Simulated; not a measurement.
{"formula": "CsCuNpS3", "space_group": "Cmcm", "property": "a calculation that gave no result", "of": {"calculation": "the phonons' Boltzmann equation", "settings": {"functional": "r2SCAN", "temperature": 300, "grain": 100}}, "method": {"name": "the phonons' Boltzmann equation, for the crystal as relaxed in r²SCAN+rVV10", "program": "dft"}, "notes": ["The remaining notes are on the crystal's structure and ground state.", "A partly filled 5f shell has several states in r²SCAN, and a calculation can end in one that is up to 0.1 eV per atom above the lowest, with another gap and another ranking of the magnetic orders.", "The ground state's moments on neptunium are the spins alone, without the orbital moments that spin–orbit coupling brings. The real moments on neptunium, and their order, may be quite different, or they may vanish.", "r²SCAN puts the filled 5f levels of neptunium too high and the empty ones too low, so the real gap may be much wider than r²SCAN's.", "r²SCAN+rVV10 can choose the wrong magnetic order, or give one to a crystal that really has none."], "caution": "The crystal's structure or ground state is in some doubt; see the notes after the results.", "structure": {"cell": {"a": 3.984, "b": 15.132, "c": 10.293}, "sites": [["Cs", "4c", 0, 0.2602, 0.25], ["Cu", "4c", 0, 0.5354, 0.25], ["Np", "4a", 0, 0, 0], ["S", "4c", 0, 0.9489, 0.25], ["S", "8f", 0, 0.3856, 0.5598]], "relaxed_in": "r²SCAN+rVV10", "starting_structure": "a measured one from the Crystallography Open Database"}, "ground_state": {"method": "r²SCAN+rVV10", "program": "dft", "energy_above_hull_meV_per_atom": 0, "magnetic_order": "ferromagnetic", "kind_of_order_is_decided_in_this_method": false}, "notes_on_the_results": {"notes": ["The conductivity isn't settled, since in 7 of the 59 pairs of displaced supercells the electrons settled with other magnetic moments than the crystal's at rest.", "The remaining notes are on the crystal's structure and ground state.", "The magnetic order is undecided, since the states that were compared may fill their orbitals differently."]}, "run_times": {"this_calculation": ["Drawing of randomly displaced supercells: 1 s on 4 vCPUs (AMD EPYC).", "r²SCAN+rVV10 single point, 104 runs (spin-polarised): from 4.5 min (36 atoms, 2×2×2 k-mesh) to 43 min (48 atoms, 8 k-points) on 16 vCPUs, summing to 27 h.", "r²SCAN+rVV10 single point, 18 runs (60 atoms, spin-polarised): from 5.2 min (2×2×2 k-mesh) to 2.0 h (8 k-points) on 32 vCPUs, summing to 14 h.", "r²SCAN+rVV10 single point, with its SCF unconverged, 14 runs (60 atoms, spin-polarised): from 11 min (2×2×2 k-mesh) to 48 min (18 k-points) on 16 vCPUs, summing to 4.9 h.", "Together these used 945 vCPU-hours."]}}